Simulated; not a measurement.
{"material": "amorphous Zr₃₈Nb₃₃Hf₂₉ oxide", "nominal_atomic_percent": {"Hf": 9.16, "Nb": 10.43, "O": 68.4, "Zr": 12.01}, "how_its_cells_were_made": "The learned potential PET-MAD-S 1.6 cooled 6 melts of about 99 atoms (starting temperature 4200 to 4500 K) at 93 to 99 K/ps, with its pressure corrected to DFT's, to 45% of their starting temperature, and then to 300 K in a few ps. VASP, in r²SCAN+rVV10 without spin, then relaxed each glass's atoms and volume at 0 K. Springs kept the hot anions from pairing. So fast a quench leaves more disorder than a real glass has, and the composition may really crystallise or unmix.", "cells": 6, "density": {"method": "The volume that VASP's r²SCAN+rVV10 gave after the learned potential's quench.", "known_error": "It was 4% from the measured density (root mean square) in 45 oxide glasses and dense films.", "g_per_cm3": 6.24}, "thermal_conductivity": {"method": "Calculated by the harmonic theory of Allen and Feldman, in r²SCAN+rVV10 without spin, by our plane-wave PAW DFT code. That relaxed each cell's atoms again at its volume, to 0.003 eV/Å, and found its force constants by perturbation theory, at 500 eV and Γ. They were interpolated to 4×4×4 wavevectors, with the long-ranged forces of the Born charges. A mode's diffusivity sums its couplings to the others by the heat flux, and we gave that sum's delta function a Gaussian's standard deviation of 1.1 to 1.2 meV, which is four spacings of the lower half of the modes. The modes have Bose–Einstein statistics, and the structure is frozen at every temperature. Anharmonicity, the long free paths of sound waves, any electrons' heat and a film's interfaces are left out.", "known_error": "It usually reads low, and it failed its check on films. For about 55 bulk oxide glasses at room temperature, it gave a median 0.8 of the measured value, and 0.65 to 1.1 for eight in ten. About a quarter of those were measured as diffusivities, which we multiplied by our own heat capacities. For 19 oxide and nitride films the median was 0.8 too, but that range was 0.5 to 1.6, and it predicted the changes between one laboratory's films no better than assuming none. In–Zn and In–Ga–Zn oxides read 0.45 to 0.75, and no oxide of Hf or Zr could be checked. Other temperatures are nearly unchecked, and the cold values can be much lower still, as Si₃N₄'s was at 100 K.", "numerical_tests": "In tests on three to fourteen oxide cells each, other k-points, a higher cutoff or HSE06 moved the value at 300 K by under 2%. Twice the atoms moved Al₂O₃'s by 2%, and SiO₂'s by −1 ± 8%. VASP's force constants, with our own sum, agreed within 3% in two cells.", "cautions": ["Some of these results are doubtful; see the notes after them."], "at_300_k_w_per_m_k": 0.886, "its_standard_error_over_the_cells": 0.01, "by_cell_at_300_k_w_per_m_k": {"1": 0.877, "2": 0.93, "3": 0.904, "4": 0.886, "5": 0.828, "6": 0.89}, "thermal_diffusivity_at_300_k_mm2_per_s": 0.364, "by_temperature_w_per_m_k": {"100 K": 0.421, "150 K": 0.595, "200 K": 0.724, "250 K": 0.818, "300 K": 0.886, "400 K": 0.971, "500 K": 1.02, "600 K": 1.05}, "notes_on_the_results": {"cautions": ["In cells 2 and 3, some interpolated modes away from Γ are imaginary, and are left out.", "In cells 2 and 3, halving or doubling the Gaussian changes the value at 100 K by 13 to 15%."]}}, "minimum_thermal_conductivity": {"method": "Cahill and Pohl's formula, for comparison, with the speeds of sound from Voigt's averages of VASP's r²SCAN+rVV10 elastic constants. For those a learned potential proposed how the ions follow a strain.", "known_error": "For about 75 oxides and nitrides, the value at 300 K was a median 1.0 times the measured one, and 0.7 to 1.6 for eight in ten. Such cells' Young's moduli average about a fifth under the measured ones, so the speeds are probably a tenth low.", "longitudinal_and_transverse_speeds_km_per_s": [5.07, 2.71], "at_300_k_w_per_m_k": 0.95, "at_high_temperature_w_per_m_k": 1.1}, "thermodynamics": {"method": "Our harmonic sums over the same r²SCAN+rVV10 modes of our DFT code, at constant volume.", "known_error": "They weren't checked against measurements. They leave out anharmonicity, expansion, the glass transition and the configurational entropy.", "heat_capacity_j_per_g_k": {"100 K": 0.156, "150 K": 0.24, "200 K": 0.306, "250 K": 0.354, "300 K": 0.39, "400 K": 0.436, "500 K": 0.462, "600 K": 0.478}, "vibrational_entropy_at_300_k_j_per_k_and_mole_of_atoms": 19.2, "zero_point_energy_mev_per_atom": 69.7}, "vibrations": {"method": "Our sums over the same harmonic r²SCAN+rVV10 modes and Allen–Feldman diffusivities of our DFT code, with the cells pooled. A participation ratio is 1 where all atoms share a mode's energy equally.", "known_error": "They weren't checked against measurements. In four cells of various glasses, VASP's wavenumbers agreed within about 5 cm⁻¹ (root mean square). So small a cell describes the lowest band poorly, and overstates a localised mode's participation ratio.", "columns": ["per cent of the modes", "their mean diffusivity in mm²/s", "per cent of the conductivity at 300 K", "their mean participation ratio at Γ", "per cent of the infrared intensity at Γ, by the Born charges of every cell"], "by_wavenumber_per_cm": {"0 to 50": [1.5, 1.051, 5.6, 0.18, 0.1], "50 to 100": [6.3, 0.524, 11.9, 0.24, 0.6], "100 to 150": [8.8, 0.428, 13.4, 0.3, 1.6], "150 to 200": [8.9, 0.393, 12.1, 0.38, 3.1], "200 to 250": [9.2, 0.351, 10.7, 0.41, 6.9], "250 to 300": [8.6, 0.308, 8.5, 0.42, 7.9], "300 to 350": [7.8, 0.313, 7.3, 0.41, 13.4], "350 to 400": [7.3, 0.314, 6.4, 0.39, 11.9], "400 to 450": [7.3, 0.301, 5.8, 0.36, 11.7], "450 to 500": [6.7, 0.284, 4.6, 0.32, 9.2], "500 to 550": [5.5, 0.272, 3.3, 0.29, 7.9], "550 to 600": [4.8, 0.298, 2.9, 0.27, 7.0], "600 to 650": [4.4, 0.309, 2.5, 0.26, 6.2], "650 to 700": [3.0, 0.338, 1.7, 0.29, 4.5], "700 to 750": [2.9, 0.329, 1.4, 0.27, 2.3], "750 to 800": [2.4, 0.284, 0.9, 0.23, 1.9], "800 to 850": [2.4, 0.213, 0.6, 0.16, 1.9], "850 to 900": [1.7, 0.173, 0.3, 0.09, 1.2], "900 to 950": [0.5, 0.141, 0.1, 0.06, 0.5]}}, "dielectric_response": {"method": "Perturbation theory in r²SCAN+rVV10 by our DFT code, on a shifted 2×2×2 mesh, with the ions' part from the harmonic modes at Γ. One soft mode can dominate that part in a cell, so these are medians over every cell.", "known_error": "These weren't themselves checked against measurements. In 356 oxide cells both constants were a median 2% above those of a method in VASP, whose static constant erred by about 25% against measured oxides. That one was 1.6 to 1.8 times too high for five of nine films with much La or Zr, and only 0.4 to 0.6 of the four highest measured constants, those of Nb₂O₅, SrTa₂O₆, LaLuO₃ and a bismuth borate.", "electronic_dielectric_constant": 4.7, "static_dielectric_constant": 22.6, "mean_born_charges_e": {"Hf": 5.28, "Nb": 5.96, "O": -2.55, "Zr": 5.34}}, "run_times": ["r²SCAN+rVV10 relaxation, perturbation theory with a field and Allen–Feldman sums in our DFT code, 6 runs (98 to 102 atoms): 552 to 789 s each on 16 vCPUs (AMD EPYC)."]}